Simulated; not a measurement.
{"formula": "Y3Pt12Zn", "space_group": "P4/mmm", "property": "orbital make-up of the electronic states", "method": {"name": "r²SCAN, with Löwdin's projections of the states", "program": "our DFT code", "known_error": "In our tests on 61 crystals, our DFT code and VASP agreed within 0.05 eV on a centre and 1 point on a share nine times in ten, but another choice of orbitals often changes a share by 10 to 60% of itself, and typically moves a centre by 0.1 eV, or by 0.3 for an early metal's d and 0.7 for a metal's p."}, "notes": ["Our DFT code projects the states on free atoms' orbitals, made orthogonal by Löwdin's method, and our own script averages over energy, so counts and shares are approximate.", "A shell's centre is the mean energy of the middle 80% of its filled states, over all its element's atoms, and its marks are the means around their 10% and 90% points. Its count includes its share of the bonds, so a formally empty shell has one too.", "In our tests against measurement (in arXiv:1505.05245 and arXiv:2007.11150), r²SCAN put the d states of Zn and Cd 1.6 to 3.2 eV too high.", "Energies are from the Fermi level, and states are counted down to −12 eV, or −17 for Y 4d and Zn 3d. A shell may have gaps between its marks, so its centre is a mean and needn't be a level. Weight in a distant band can pull a mark far out, and the centre too.", "Densities of states are of both spins, and are converged to about 5%, except beside narrow peaks and in dips. Those at the Fermi level are averaged over about 0.1 eV, so beside a steep edge they take in its tail.", "The rest of the states lies in shells that aren't named, such as most elements' outer s, or in no orbital, as between the atoms. Most metals' empty p shells aren't projected on, so their neighbours' counts and shares take in part of that weight.", "The d shell of Y is wide enough to take in part of the neighbours' states, so its weight in the filled states and at the Fermi level can be too high.", "These states are calculated without spin–orbit coupling, which would split Pt 5d."], "values": {"filled_shells": {"Y 4d": {"electrons_per_atom": 2.2, "centre_eV": -3.35, "lower_mark_eV": -5.6, "upper_mark_eV": -0.6}, "Pt 5d": {"electrons_per_atom": 9.0, "centre_eV": -3.09, "lower_mark_eV": -5.2, "upper_mark_eV": -1.0}, "Zn 3d": {"electrons_per_atom": 10.0, "centre_eV": -7.01, "lower_mark_eV": -7.2, "upper_mark_eV": -5.7}}, "states_at_the_fermi_level_per_eV_per_atom": 0.76, "mean_states_per_eV_per_atom_in_ranges_from_the_fermi_level": {"−1.5 to 0 eV": 0.87, "−0.3 to 0 eV": 0.83, "0 to 0.3 eV": 0.55, "0 to 1.5 eV": 0.21}, "shares_at_the_fermi_level_percent": {"Pt 5d": 80, "Y 4d": 6, "the rest": 13}, "states_at_the_fermi_level_per_eV_per_atom_of_its_element": {"Y 4d": 0.26, "Pt 5d": 0.81, "Zn 3d": 0.01}}, "structure": {"cell": {"a": 4.06, "c": 16.102}, "sites": [["Y", "1a", 0, 0, 0], ["Y", "2g", 0, 0, 0.2573], ["Pt", "1c", 0.5, 0.5, 0], ["Pt", "1d", 0.5, 0.5, 0.5], ["Pt", "2h", 0.5, 0.5, 0.2575], ["Pt", "4i", 0, 0.5, 0.1286], ["Pt", "4i", 0, 0.5, 0.3867], ["Zn", "1b", 0, 0, 0.5]], "relaxed_in": "r²SCAN", "starting_structure": "a calculated one from the Alexandria database"}, "ground_state": {"method": "r²SCAN", "program": "our DFT code", "energy_above_hull_meV_per_atom": 6, "magnetic_order": "none"}, "notes_on_the_results": {"notes": ["Within 1.5 eV of the Fermi level the density of states, per eV and atom and averaged over about 0.1 eV, is highest (1.25) at the lower end of that range. Within 1.5 eV of the Fermi level it is lowest (0.051) at +1.20 eV."]}, "run_times": {"this_property": ["Our DFT code, r²SCAN single point with density of states (16 atoms, 243 k-points, 1,024-point k-mesh for the density of states): 52 s on 16 vCPUs (Intel Xeon)."]}}